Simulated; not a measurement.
{"formula": "Ba5Sn2As6", "space_group": "Pbam", "property": "relaxed structure and formation energy", "method": {"name": "r²SCAN+rVV10", "program": "dft"}, "notes": ["A learned potential took the relaxation's first steps, and DFT finished it. No distortion of lower symmetry was looked for, except any that an order of spins or orbitals brings, so the crystal may be unstable against one.", "The values with spin–orbit coupling rest on a further run, with no atom moved. All the others leave it out.", "The hull is built from a list of measured and predicted phases of these elements, in the same method. Most of those were relaxed by a learned potential and then loosely by DFT, which in a few left the potential's cell as it was.", "A label such as Ba1 counts that element's sites, in the structure's order.", "The formation energy is relative to bcc Ba, grey Sn and grey As.", "Our list of phases has no other structure of this formula, so none was compared."], "caution": "Some of these results are doubtful; see the notes after them.", "structure": {"cell": {"a": 13.071, "b": 14.835, "c": 4.365}, "sites": [["Ba", "2a", 0, 0, 0], ["Ba", "4g", 0.1202, 0.2398, 0], ["Ba", "4g", 0.1261, 0.5694, 0], ["Sn", "4h", 0.2178, 0.8986, 0.5], ["As", "4g", 0.1392, 0.8102, 0], ["As", "4h", 0.0821, 0.3978, 0.5], ["As", "4h", 0.1744, 0.0722, 0.5]], "relaxed_in": "r²SCAN+rVV10", "before_relaxation": {"source": "a guess, made by putting other elements into another crystal's structure, and relaxing or resizing it with learned potentials", "space_group": "Pbam", "cell": {"a": 13.169, "b": 14.919, "c": 4.411}, "sites": [["Ba", "2a", 0, 0, 0], ["Ba", "4g", 0.1208, 0.2397, 0], ["Ba", "4g", 0.1273, 0.5679, 0], ["Sn", "4h", 0.217, 0.8983, 0.5], ["As", "4g", 0.1401, 0.8123, 0], ["As", "4h", 0.0839, 0.3963, 0.5], ["As", "4h", 0.174, 0.0712, 0.5]]}}, "values": {"formation_energy_eV_per_atom": -1.119, "energy_above_hull_meV_per_atom": 0, "cohesive_energy_eV_per_atom": 3.92, "band_gap_eV": 0.23, "gap_is_direct": true, "least_direct_gap_eV": 0.23, "density_g_per_cm3": 5.39, "volume_Å3_per_atom": 32.55, "magnetic_order": "none", "formation_energy_with_spin_orbit_eV_per_atom": -1.12, "band_gap_with_spin_orbit_eV": 0.19, "least_direct_gap_with_spin_orbit_eV": 0.19, "dimensions_of_bonding": 3, "is_polar": false, "nearest_neighbours_Å": {"Sn–As": 2.62, "Ba–As": 3.24}, "neighbours": {"Ba1 and Ba2": "6 As at 3.24 to 3.47 Å [BaAs₆ octahedron, angles 80 to 98°]", "Ba3": "7 As (4 at 3.40, 2 at 3.52 and 1 at 3.58 Å)", "Sn": "4 As (1 at 2.62, 1 at 2.64 and 2 at 2.75 Å) [SnAs₄ tetrahedron, angles 103 to 113°]", "As1": "2 Sn at 2.75 Å (105° apart) and 4 Ba at 3.31 to 3.58 Å", "As2 and As3": "1 Sn at 2.62 to 2.64 Å and 6 Ba at 3.24 to 3.52 Å"}, "shortest_distances_of_other_pairs_Å": {"Ba–Sn": 3.85, "Ba–Ba": 3.89}, "lowest_mixture_of_other_formulas": [{"formula": "Ba3Sn2As4", "space_group": "P2_1/c", "share_of_atoms": 0.519, "formation_energy_eV_per_atom": -1.022, "structure_is_from": "the Materials Project"}, {"formula": "Ba4SnAs4", "space_group": "P-43n", "share_of_atoms": 0.346, "formation_energy_eV_per_atom": -1.212, "structure_is_by_analogy": true}, {"formula": "Ba3As4", "space_group": "Fdd2", "share_of_atoms": 0.135, "formation_energy_eV_per_atom": -1.213, "structure_is_by_analogy": true}], "energy_above_that_mixture_meV_per_atom": -6}, "notes_on_the_results": {"notes": ["With a gap as narrow as this crystal's, r²SCAN+rVV10 can put the wrong valley lowest, as it does in Ge.", "Through its 6 As, Ba1 shares faces with 2 Ba, edges with 4 Ba and 4 Sn, and corners with 12 Ba (Ba–As–Ba 121 to 160°). Through its 6 As, Ba2 shares faces with 3 Ba, edges with 3 Ba and 2 Sn, and corners with 11 Ba (Ba–As–Ba 121 to 161°) and 4 Sn. Through its 7 As, Ba3 shares faces with 5 Ba, edges with 4 Ba and 2 Sn, and corners with 9 Ba and 4 Sn. Through its 4 As, Sn shares edges with 6 Ba, and corners with 8 Ba and 2 Sn (Sn–As–Sn 105°).", "The relaxed crystal is itself among the listed phases, one built by analogy with a form of Sr₅Sn₂As₆.", "No moments survive from a start with parallel spins.", "The band gap is direct, at Γ.", "Spin–orbit coupling changes the gap by at most a third, and on average narrows the direct gaps by under a third of the least one, so the bands are taken not to be inverted by it. Its band edges weren't searched for again with spin–orbit coupling, so its gap with that may be too wide.", "In r²SCAN+rVV10, a gap as narrow as this crystal's is often half the real one, or less."], "on_the_method": {"known_error": "On compounds with a large volume per atom in our tests, it missed measured formation enthalpies by 0.06 eV per atom and volumes by 1.7% on average. Its competing phases and elements may have used any of our builds. Put on one zero, their energies agreed within 0.13 meV per atom in nine of ten, but about one magnetic run in fifty ended in another state."}}, "run_times": {"relaxation_and_ground_state": ["The learned potential PET-MAD, first guess at the structure, which DFT may not use (26 atoms): 12 s on 4 vCPUs (AMD EPYC).", "r²SCAN+rVV10 single point, 3 runs (26 atoms): from 11 s (12 k-points, spin-polarised) to 20 s (60 k-points) on 16 vCPUs, summing to 47 s.", "r²SCAN+rVV10 single point, 2 runs (26 atoms, 20 k-points): 13 s (light settings) and 16 s on 4 vCPUs (AMD EPYC).", "r²SCAN+rVV10 relaxation (26 atoms, 24 k-points, 6 steps): 28 s on 16 vCPUs (Intel Xeon).", "r²SCAN+rVV10 single point with band energies, 2 runs (26 atoms, 32 k-points): 20 s (bands at 11 k-points) and 66 s (bands at 66 k-points) on 16 vCPUs (Intel Xeon).", "r²SCAN+rVV10+SOC single point with band energies (26 atoms, 20 k-points, bands at 13 k-points): 68 s on 16 vCPUs (Intel Xeon).", "Together these used 64 vCPU-minutes."]}}